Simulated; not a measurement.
{"formula": "MgSeO4", "space_group": "Cmcm", "property": "refractive index and optical absorption", "method": {"name": "r²SCAN by independent particles, moved to HSE06's gap, without excitons, local fields, phonons or spin–orbit coupling", "program": "dft", "known_error": "In our tests on 54 crystals with direct gaps over 1.2 eV, it missed the refractive index measured below the gap by 3% on average, while Abbe numbers were about a quarter too high, and absorption near the edge was often only half the measured."}, "notes": ["The remaining notes are on the crystal's structure and ground state.", "The gap in r²SCAN is typically 20 to 30% too narrow, by our tests."], "structure": {"cell": {"a": 5.44, "b": 8.198, "c": 6.503}, "sites": [["Mg", "4a", 0, 0, 0], ["Se", "4c", 0, 0.3517, 0.25], ["O", "8f", 0, 0.2444, 0.0406], ["O", "8g", 0.2472, 0.4717, 0.25]], "relaxed_in": "r²SCAN", "starting_structure": "a calculated one from the Materials Project"}, "values": {"refractive_index_at_long_wavelengths": 1.71, "electronic_permittivity": 2.92, "refractive_index_at_589_nm": 1.73, "refractive_index_at_589_nm_by_polarisation": {"along a": 1.72, "along b": 1.71, "along c": 1.75}, "birefringence_at_long_wavelengths": 0.032, "birefringence_at_589_nm": 0.033, "abbe_number": 56, "onset_of_direct_absorption_at_1_per_μm_eV": 5.78, "onset_above_band_gap_eV": 0.44, "onset_of_direct_absorption_at_10_per_μm_eV": 6.61, "direct_absorption_at_589_nm_per_μm": 0, "efficiency_of_an_ideal_solar_cell_0.5_μm_thick_by_direct_absorption_percent": 0.0}, "ground_state": {"method": "r²SCAN", "program": "dft", "energy_above_hull_meV_per_atom": 0, "magnetic_order": "none"}, "notes_on_the_results": {"notes": ["Every transition is moved up by 1.29 eV, which makes the least direct gap 5.45 eV, as in HSE06. The band gap in HSE06 is 5.34 eV, and without phonons nothing is absorbed between the two.", "The transition across r²SCAN's least direct gap, at Γ, is weak: its Kane energy 2|p|²/m is 0.57 eV, as a mean over polarisations (1.7 along a, 0.00 along b and 0.00 along c). That is summed over the 2 transitions within about 0.03 eV of the lowest. The first transition at that point whose mean Kane energy is 1 eV or more lies 0.95 eV higher.", "Direct absorption that is under 1 per μm, but can still matter in a thick piece, begins at the least direct gap of 5.45 eV.", "Some polarisation reaches 1 per μm at 5.49 eV, and at 6.44 eV all of them do, a spread of 0.95 eV. By axis, it is first reached at 5.49 eV along a, 6.44 eV along b and 6.42 eV along c.", "Up to 12 eV, the mean ε₂, smoothed, has peaks of 2.1 at 8.6 eV and 5.6 at 10.3 eV.", "The onsets share the error of HSE06's gap. In our tests on crystals other than halides to which it gave 4 to 6 eV, HSE06 missed 14 measured band gaps by 0.4 eV on average, nearly always too narrow, and 28 edges of absorption by as much, either way."]}, "run_times": {"this_property": ["HSE06 single point with band energies (12 atoms, 45 k-points, bands at 2 k-points): 29 s on 16 vCPUs (Intel Xeon).", "r²SCAN single point with independent-particle optics, 2 runs (12 atoms, 128 k-points): 9 s (1 k-point for the optics, 21 empty bands) and 2.4 min (34 empty bands) on 4 vCPUs (AMD EPYC).", "Together these used 18 vCPU-minutes."]}}